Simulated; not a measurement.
{"formula": "Ba2FeInO5", "space_group": "Imma", "property": "altermagnetism and spin splitting", "method": {"name": "r²SCAN+U (U = 2.5 eV on Fe)", "program": "dft", "known_error": "Its classing of a given order agreed with a second analysis for all 137 antiferromagnets in our tests, so it is as sure as the calculated order and structure."}, "notes": ["The remaining notes are on the crystal's structure and ground state.", "In our tests on oxides, the gap in r²SCAN with a U missed measured ones by 0.5 eV on average, and was about as often too wide as too narrow.", "r²SCAN+U can choose the wrong magnetic order, or give one to a crystal that really has none."], "caution": "Some of these results are doubtful; see the notes after them.", "structure": {"cell": {"a": 5.956, "b": 15.681, "c": 6.125}, "sites": [["Ba", "8h", 0, 0.1183, 0.5043], ["Fe", "4e", 0, 0.25, 0.0613], ["In", "4a", 0, 0, 0], ["O", "4c", 0.25, 0.25, 0.25], ["O", "8g", 0.25, 0.0124, 0.25], ["O", "8h", 0, 0.1436, 0.9293]], "relaxed_in": "r²SCAN+U (U = 2.5 eV on Fe)", "starting_structure": "a guess, made by putting other elements into another crystal's structure, and relaxing or resizing it with learned potentials"}, "values": {"is_altermagnet": false, "largest_spin_moment_within_a_sphere_μB": 3.65, "best_other_order_less_best_altermagnet_meV_per_magnetic_atom": -0.5}, "ground_state": {"method": "r²SCAN+U", "program": "dft", "energy_above_hull_meV_per_atom": 0, "magnetic_order": "antiferromagnetic"}, "notes_on_the_results": {"notes": ["In the calculated order, spins are opposed in all of the Fe–Fe pairs at 3.77 Å and in all at 4.84 Å. The real crystal's pattern can be another.", "It isn't an altermagnet, since a translation takes one spin's atoms to the other's, which makes the two spins' bands the same at every k-point. Of the orders that were searched, the best altermagnet lies within 0.5 meV per Fe of it, which is too close to rank. That compares the best order of each sort on the structure and k-points of the search's rougher runs, and so leaves out what each gains by relaxing. The two oppose about the same shares of the near pairs of spins, so a list of orders by those shares may show them as one.", "The remaining notes are on the crystal's structure and ground state.", "The crystal's relaxation began in space group Ima2 with 18 atoms in the primitive cell, and ended within 0.03 Å of the higher symmetry of space group Imma."]}}